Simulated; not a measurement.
{"formula": "Cu2Cr3HfS8", "space_group": "Pmna", "property": "electric field gradients and quadrupole couplings", "method": {"name": "r²SCAN", "program": "dft", "known_error": "In our tests on 74 crystals, none a known magnet or with a U, 83 quadrupole couplings lay typically 10% from the measured ones, but small ones can be far off, and in four salts with nearly degenerate d orbitals Fe's Mössbauer splittings were mostly 1.6 to 3 times too large."}, "notes": ["The gradients are for atoms at rest. Vzz is the tensor's principal value of largest size. A coupling is the size of eQVzz/h, for the isotope's tabulated quadrupole moment Q (Stone, IAEA, INDC(NDS)-0833, 2021). A site's number counts its element's sites in the structure's order.", "Spin–orbit coupling is left out, which can move the gradients at and beside Hf. In our tests it moved some heavy elements' by next to nothing, and Bi's in Bi₂Se₃ by over half.", "The gradients are those of the magnetic state, whose order, uneven filling of the orbitals or slight distortion can give a site a gradient or an asymmetry that the structure's symmetry forbids. Where it makes a site's atoms differ, the largest is given. An NQR line leaves out the hyperfine field of that order, which would split it.", "The remaining notes are on the crystal's structure and ground state.", "Without a U, r²SCAN can turn an insulating sulfide or selenide with moments into a metal, as r²SCAN did GaV₄S₈ in our tests, though most such metals had no gap in HSE06 either.", "r²SCAN can give a metal moments that are too large, or that the real one lacks, and can choose the wrong order."], "structure": {"cell": {"a": 7.101, "b": 7.036, "c": 9.983}, "sites": [["Cu", "4h", 0, 0.2369, 0.3737], ["Cr", "2a", 0, 0, 0], ["Cr", "4g", 0.25, 0.748, 0.25], ["Hf", "2d", 0, 0.5, 0], ["S", "4h", 0, 0.0215, 0.7603], ["S", "4h", 0, 0.488, 0.747], ["S", "8i", 0.2429, 0.2387, 0.9916]], "relaxed_in": "r²SCAN", "starting_structure": "a guess, made by putting other elements into another crystal's structure, and relaxing or resizing it with learned potentials"}, "values": {"sites": {"Cu": {"Vzz_1e21_V_per_m2": -0.84, "asymmetry": 0.14, "Vzz_axis": "towards a neighbouring S", "isotope": "63Cu", "quadrupole_coupling_size_MHz": 4.48, "highest_NQR_line_MHz": 2.25}, "Cr1": {"Vzz_1e21_V_per_m2": 1.65, "asymmetry": 0.67, "isotope": "53Cr", "quadrupole_coupling_size_MHz": 5.99, "highest_NQR_line_MHz": 3.21}, "Cr2": {"Vzz_1e21_V_per_m2": -0.57, "asymmetry": 0.02, "isotope": "53Cr", "quadrupole_coupling_size_MHz": 2.05, "highest_NQR_line_MHz": 1.03}, "Hf": {"Vzz_1e21_V_per_m2": 2.89, "asymmetry": 0.04, "isotope": "177Hf", "quadrupole_coupling_size_MHz": 235, "highest_NQR_line_MHz": 50.4}, "S1": {"Vzz_1e21_V_per_m2": -1.36, "asymmetry": 0.58, "isotope": "33S", "quadrupole_coupling_size_MHz": 2.28, "highest_NQR_line_MHz": 1.2}, "S2": {"Vzz_1e21_V_per_m2": -3.59, "asymmetry": 0.6, "isotope": "33S", "quadrupole_coupling_size_MHz": 6.03, "highest_NQR_line_MHz": 3.19}, "S3": {"Vzz_1e21_V_per_m2": -3.7, "asymmetry": 0.33, "isotope": "33S", "quadrupole_coupling_size_MHz": 6.21, "highest_NQR_line_MHz": 3.16}}}, "ground_state": {"method": "r²SCAN", "program": "dft", "energy_above_hull_meV_per_atom": 0, "magnetic_order": "ferromagnetic"}, "notes_on_the_results": {"notes": ["Among the atoms of Cu, Vzz lies along 2 different directions.", "By Löwdin's projections, Cu's d orbitals hold 9.69 electrons, and dxy + dx²−y² − (dxz + dyz)/2 − dz² is +0.01, with z along the axis of Vzz. These counts move charge from anions to cations, so they compare only between sites with like neighbours, and to about 0.03 electron. A positive imbalance makes Vzz more positive, but uneven p orbitals, which aren't counted, often outweigh it.", "At Cr1, Cr2, Hf, S1, S2 and S3, a coarser mesh of k-points may change the gradient by up to a quarter, or by 0.04 × 10²¹ V/m² where it is small.", "The remaining notes are on the crystal's structure and ground state.", "The ground state's Fermi level lies about 0.4 eV below a gap of about 0.3 eV, with 2 holes between them for every 28 atoms."]}, "run_times": {"this_property": ["r²SCAN single point with electric field gradients, 2 runs (28 atoms, spin-polarised): 82 s (120 k-points) and 2.1 min (216 k-points) on 16 vCPUs (AMD EPYC).", "r²SCAN single point (28 atoms, 192 k-points, spin-polarised): 2.7 min on 16 vCPUs (AMD EPYC).", "Together these used 98 vCPU-minutes."]}}